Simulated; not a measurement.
{"formula": "Cu2WO4", "space_group": "P-1", "property": "spin–orbit splittings at the band edges", "method": {"name": "r²SCAN with spin–orbit coupling", "program": "dft", "known_error": "In our tests on 11 semiconductors with no atom heavier than tellurium, r²SCAN's split-off energies were typically 5% under the measured ones (in Carrier and Wei, arXiv:cond-mat/0403409), while its gaps are usually too narrow, and its spin splittings have had only one test against measurement (Sakano et al., arXiv:1205.3005)."}, "notes": ["The bands, and so the gap, were made self-consistent with spin–orbit coupling, with no atom moved.", "The crystal has an inversion, which with time reversal keeps every level twofold, so no band's spins are split.", "Coordinates of k are in the reciprocal axes of the conventional cell.", "The remaining notes are on the crystal's structure and ground state.", "r²SCAN binds monovalent Cu in oxides too weakly against divalent Cu and the metal, by about 0.1 eV for each Cu atom in our test against measurement. So it makes Cu₂O unstable against CuO and Cu, though the real one is stable.", "r²SCAN puts Cu's and Ag's filled d levels too high, so such a compound's gap is typically 0.8 to 1.5 eV too narrow, and can close."], "caution": "The crystal's structure or ground state is in some doubt; see the notes after the results.", "structure": {"cell": {"a": 5.861, "b": 7.891, "c": 8.141, "alpha": 110.18, "beta": 95.09, "gamma": 92.99}, "sites": [["Cu", "1a", 0, 0, 0], ["Cu", "1b", 0, 0, 0.5], ["Cu", "2i", 0.1282, 0.3616, 0.048], ["Cu", "2i", 0.1429, 0.2423, 0.3368], ["Cu", "2i", 0.2192, 0.7041, 0.4013], ["W", "2i", 0.3476, 0.6381, 0.7748], ["W", "2i", 0.4913, 0.0719, 0.82], ["O", "2i", 0.1342, 0.6644, 0.6026], ["O", "2i", 0.139, 0.5417, 0.8756], ["O", "2i", 0.2494, 0.0651, 0.6695], ["O", "2i", 0.28, 0.8216, 0.2472], ["O", "2i", 0.2921, 0.9226, 0.9488], ["O", "2i", 0.4196, 0.287, 0.0085], ["O", "2i", 0.4341, 0.1735, 0.2867], ["O", "2i", 0.4891, 0.4537, 0.6582]], "relaxed_in": "r²SCAN", "starting_structure": "a calculated one from the Materials Project"}, "values": {"r²SCAN_gap_without_the_coupling_eV": 1.3, "r²SCAN_gap_with_the_coupling_eV": 1.25, "valence_top_at": "zone-boundary point k = (0, 0.5, 0)", "conduction_bottom_at": "near k = (0.1, 0.42, −0.04)", "valence_spin_splitting_meV": 0, "valence_spin_splitting_coefficient_α_eV_Å": 0, "conduction_spin_splitting_meV": 0, "conduction_spin_splitting_coefficient_α_eV_Å": 0}, "measured": ["Measured on Cu2WO4 (P1): band gap 1.97 eV (powder, diffuse reflectance)."], "ground_state": {"method": "r²SCAN", "program": "dft", "energy_above_hull_meV_per_atom": 54, "magnetic_order": "none"}, "notes_on_the_results": {"notes": ["Without the coupling, neither edge is a threefold level that lies clear of the other bands, so no split-off energy is given.", "The remaining notes are on the crystal's structure and ground state.", "The crystal's relaxation began in space group P1 with 28 atoms in the primitive cell, and ended within 0.03 Å of the higher symmetry of space group P-1.", "Learned potentials relaxed some other structures of this formula and put them higher, and DFT didn't calculate them, so one may still be lower."]}, "run_times": {"this_property": ["r²SCAN+SOC single point with band energies (28 atoms, 36 k-points, with a search for the band edges over many further k-points): 55 s on 16 vCPUs (AMD EPYC)."]}}